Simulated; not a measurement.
{"formula": "WMo4Al", "space_group": "C2/m", "property": "electric field gradients and quadrupole couplings", "method": {"name": "r²SCAN", "program": "dft", "known_error": "In our tests on 74 crystals, 83 quadrupole couplings of various elements lay typically 10% from the measured ones, and within 25% four times in five, though small ones can be far off."}, "notes": ["The gradients are for atoms at rest. Vzz is the tensor's principal value of largest size. A coupling is the size of eQVzz/h, for the isotope's tabulated quadrupole moment Q (Stone, IAEA, INDC(NDS)-0833, 2021). A site's number counts its element's sites in the structure's order.", "Spin–orbit coupling is left out, which can move the gradients at and beside W. In our tests it moved some heavy elements' by next to nothing, and Bi's in Bi₂Se₃ by over half.", "We haven't compared a gradient at W with measurement, so the known error doesn't cover it."], "caution": "Some of these results are doubtful; see the notes after them.", "structure": {"cell": {"a": 9.894, "b": 3.146, "c": 6.313, "beta": 108.77}, "sites": [["W", "2a", 0, 0, 0], ["Mo", "4i", 0.3256, 0, 0.6667], ["Mo", "4i", 0.3317, 0, 0.1617], ["Al", "2c", 0, 0, 0.5]], "relaxed_in": "r²SCAN", "starting_structure": "a calculated one from the Alexandria database"}, "values": {"sites": {"W": {"Vzz_1e21_V_per_m2": -3.17, "asymmetry": 0.9}, "Mo1": {"Vzz_1e21_V_per_m2": -3.41, "asymmetry": 0.29, "isotope": "95Mo", "quadrupole_coupling_size_MHz": 1.81, "highest_NQR_line_MHz": 0.535}, "Mo2": {"Vzz_1e21_V_per_m2": -3.13, "asymmetry": 0.5, "isotope": "95Mo", "quadrupole_coupling_size_MHz": 1.67, "highest_NQR_line_MHz": 0.478}, "Al": {"Vzz_1e21_V_per_m2": -0.72, "asymmetry": 0.29, "Vzz_axis": "at 47° to its shortest bond (to Mo)", "isotope": "27Al", "quadrupole_coupling_size_MHz": 2.57, "highest_NQR_line_MHz": 0.758}}}, "ground_state": {"method": "r²SCAN", "program": "dft", "energy_above_hull_meV_per_atom": 90, "magnetic_order": "none"}, "notes_on_the_results": {"notes": ["By Löwdin's projections, Al's p orbital along the axis of Vzz holds 0.85 electrons, and the two across it 0.80 each on average. These counts move charge from anions to cations, so they compare only between sites with like neighbours, and to about 0.03 electron. In our tests an imbalance of under 0.2 electron followed the gradient poorly.", "At W, Mo1 and Mo2, a coarser mesh of k-points may change the gradient by up to a quarter, or by 0.04 × 10²¹ V/m² where it is small.", "Where the asymmetry is near 1, Vzz's sign and axis say little."]}, "run_times": {"this_property": ["r²SCAN single point with electric field gradients, 2 runs (6 atoms): 10 s (2,100 k-points) and 18 s (4,500 k-points) on 16 vCPUs (AMD EPYC).", "r²SCAN single point (6 atoms, 972 k-points): 26 s on 4 vCPUs (AMD EPYC).", "Together these used 9.2 vCPU-minutes."]}}